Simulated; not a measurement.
{"formula": "CsAcTe4", "space_group": "P4/nbm", "property": "electric field gradients and quadrupole couplings", "method": {"name": "r²SCAN+rVV10", "program": "dft", "known_error": "In our tests on 74 crystals, 83 quadrupole couplings of various elements lay typically 10% from the measured ones, and within 25% four times in five, though small ones can be far off."}, "notes": ["The gradients are for atoms at rest. Vzz is the tensor's principal value of largest size. A coupling is the size of eQVzz/h, for the isotope's tabulated quadrupole moment Q (Stone, IAEA, INDC(NDS)-0833, 2021).", "Spin–orbit coupling is left out, which can move the gradients at and beside Te. In our tests it moved some heavy elements' by next to nothing, and Bi's in Bi₂Se₃ by over half.", "We haven't compared a gradient at Ac with measurement, so the known error doesn't cover it.", "The remaining notes are on the crystal's structure and ground state.", "Without spin–orbit coupling, a narrow gap in r²SCAN+rVV10 of a compound of Sb, Te, Hg or Tl can be too wide as well as too narrow."], "structure": {"origin_choice": 2, "cell": {"a": 7.141, "c": 9.626}, "sites": [["Cs", "2a", 0.25, 0.25, 0], ["Ac", "2b", 0.25, 0.25, 0.5], ["Te", "8m", 0.1118, 0.8882, 0.2903]], "relaxed_in": "r²SCAN+rVV10", "starting_structure": "a calculated one from the Alexandria database"}, "values": {"sites": {"Cs": {"Vzz_1e21_V_per_m2": -4.43, "asymmetry": 0.0, "Vzz_axis": "along c", "isotope": "133Cs", "quadrupole_coupling_size_MHz": 0.367, "highest_NQR_line_MHz": 0.079}, "Ac": {"Vzz_1e21_V_per_m2": 3.09, "asymmetry": 0.0}, "Te": {"Vzz_1e21_V_per_m2": 76.0, "asymmetry": 0.09}}}, "ground_state": {"method": "r²SCAN+rVV10", "program": "dft", "energy_above_hull_meV_per_atom": 13, "magnetic_order": "none"}, "run_times": {"this_property": ["r²SCAN+rVV10 single point with electric field gradients (12 atoms, 96 k-points): 47 s on 4 vCPUs (Intel Xeon)."]}}